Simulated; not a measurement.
{"formula": "ScFe2Ga2C", "space_group": "P4/mmm", "property": "magnetic ordering temperature, exchange couplings and magnons", "method": {"name": "r²SCAN linear response, with a classical Monte Carlo", "program": "The DFT code and UppASD 6.0.2"}, "notes": ["The spins are turned slightly, with all the electrons free to relax, and the energy is mapped on E = −Σ J e·e over pairs of unit vectors, so a positive J favours parallel spins.", "The model leaves out anisotropy, which can hold a collinear order against a small gain.", "The Curie–Weiss temperature is much rougher than an ordering temperature, and can have the wrong sign where couplings compete.", "A coupling's neighbours are the number of such pairs that an atom of its first site has, on average.", "The remaining notes are on the crystal's structure and ground state.", "r²SCAN puts the magnetic metals Cr, Fe and Co too low in energy beside many of their compounds, so one that has been made can seem unstable, most of all where that element is among its competing phases.", "r²SCAN can give a metal moments that are too large, or that the real one lacks, and can choose the wrong order."], "caution": "Some of these results are doubtful; see the notes after them.", "structure": {"cell": {"a": 3.85, "c": 5.395}, "sites": [["Sc", "1a", 0, 0, 0], ["Fe", "2e", 0, 0.5, 0.5], ["Ga", "2h", 0.5, 0.5, 0.2169], ["C", "1b", 0, 0, 0.5]], "relaxed_in": "r²SCAN", "starting_structure": "a calculated one from the Alexandria database"}, "values": {"neel_temperature_K": null, "mean_field_temperature_K": null, "curie_weiss_temperature_K": -175, "model_keeps_the_order": false, "magnon_bandwidth_meV": null, "mean_spins_with_what_they_induce_μB": {"Fe": 2.01}, "chief_couplings": [{"pair": "Fe–Fe", "distance_Å": 2.72, "neighbours": 2, "spins": "opposed", "J_meV": -81.5}, {"pair": "Fe–Fe", "distance_Å": 2.72, "neighbours": 2, "spins": "parallel", "J_meV": 55.7}, {"pair": "Fe–Fe", "distance_Å": 3.85, "neighbours": 2, "spins": "opposed", "J_meV": -29.7}, {"pair": "Fe–Fe", "distance_Å": 3.85, "neighbours": 2, "spins": "opposed", "J_meV": 4.3}, {"pair": "Fe–Fe", "distance_Å": 5.39, "neighbours": 2, "spins": "opposed", "J_meV": 13.0}, {"pair": "Fe–Fe", "distance_Å": 5.45, "neighbours": 2, "spins": "parallel", "J_meV": -8.0}, {"pair": "Fe–Fe", "distance_Å": 5.45, "neighbours": 2, "spins": "parallel", "J_meV": 3.6}, {"pair": "Fe–Fe", "distance_Å": 6.04, "neighbours": 4, "spins": "parallel", "J_meV": -3.3}, {"pair": "Fe–Fe", "distance_Å": 6.04, "neighbours": 4, "spins": "opposed", "J_meV": -1.9}, {"pair": "Fe–Fe", "distance_Å": 6.63, "neighbours": 4, "spins": "parallel", "J_meV": 7.4}, {"pair": "Fe–Fe", "distance_Å": 6.63, "neighbours": 4, "spins": "parallel", "J_meV": 1.2}, {"pair": "Fe–Fe", "distance_Å": 8.17, "neighbours": 2, "spins": "opposed", "J_meV": 4.7}, {"pair": "Fe–Fe", "distance_Å": 8.17, "neighbours": 2, "spins": "parallel", "J_meV": -0.1}]}, "ground_state": {"method": "r²SCAN", "program": "dft", "energy_above_hull_meV_per_atom": 140, "magnetic_order": "antiferromagnetic"}, "notes_on_the_results": {"notes": ["In this calculation it is a metal.", "All of one atom's couplings add up to: Fe +300 meV. In such a sum each counts as positive where it favours this order. The model fades them out between 12 and 24 Å, and each sum is of the faded ones, though the chief couplings are given whole. Pairs that the crystal's symmetry relates have different couplings in this order, which no Heisenberg model on a rigid lattice would give. One cause may be that the order strains the cell, so that the pairs' lengths differ from those listed by up to 0.06 Å. The couplings are therefore averaged for all but the magnons, and then add up to: Fe +36.1 meV. In the model, parallel spins lie 41 meV per spin above this order, with the structure held.", "Cooled in UppASD, the model ends in a spiral or canted state, 25 meV per spin below this order. That gain is 58.3% of the cooled state's energy. In that state the Fe–Fe pairs at 3.85 Å that are opposed in this order have a mean cosine of +0.62, and the Fe–Fe pairs at 5.39 Å that are opposed in this order have a mean cosine of +1.00.", "In a classical Monte Carlo (UppASD) the cooled state orders at 175 K, against 332 K in mean field. Since that state isn't the collinear order that was calculated, neither of its temperatures is given as a value. Couplings from small turns may not hold so far from the calculated order, so they suggest only that turning some spins would lower it.", "The response is on a k-mesh of 600 points, with a smearing of 0.1 eV.", "A metal's distant couplings converge slowly. In our test on 142 metals of up to 16 atoms, by the force theorem, a k-mesh 1.5 times as fine, with the couplings faded out by 36 Å, changed the mean-field temperature by a median 1%. It changed those stiffnesses and magnon speeds that we would give as values by a median 3%, and one in ten by over 14%, and it reversed the order's stability against small turns in 9 of the metals.", "The remaining notes are on the crystal's structure and ground state.", "In its magnetic order, a distortion strains the crystal by up to 1.1%, which is averaged out in the structure that is given."]}, "run_times": {"this_property": ["r²SCAN single point (12 atoms, 96 k-points, spin-polarised, light settings): 16 s on 4 vCPUs (Intel Xeon).", "r²SCAN single point with exchange couplings (12 atoms, 600 k-points, spin-polarised): 12 min on 8 vCPUs (Intel Xeon).", "UppASD, classical Heisenberg Monte Carlo temperature scan with the model's ground state and spin waves (4 spins and 2,912 couplings per cell, supercells of some thousands of spins): 4.4 min on 4 vCPUs (Intel Xeon).", "Together these used 1.9 vCPU-hours."]}}